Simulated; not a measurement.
{"formula": "TlCaPuBr6", "space_group": "P-31c", "property": "magnetic ground state among collinear orders", "method": {"name": "r²SCAN+rVV10", "program": "dft", "known_error": "On compounds of Ce, Yb and the actinides in our tests, it told rightly whether a magnet has a net moment or is an antiferromagnet in 29 of 41, and gave moments to 30 of 43 that have no magnetic order."}, "notes": ["The moments are spins alone, and a site's is that within a sphere whose radius is about 0.4 of its atom's shortest bond.", "The values with spin–orbit coupling rest on a further run, with no atom moved and the spins started along c. All the others leave it out. A small change in an actinide's spin doesn't show that the coupling matters little.", "A partly filled 5f shell has several states in r²SCAN, and a calculation can end in one that is up to 0.1 eV per atom above the lowest, with another gap and another ranking of the magnetic orders.", "The moments on plutonium are the spins alone, without the orbital moment, which opposes the spin and is usually as large or larger. The real moments on plutonium, and their order, may be quite different, or they may vanish. With five 5f electrons plutonium's real moment is about 1 μB at most, and with six it is zero, so a larger spin here doesn't mean a larger real moment.", "r²SCAN puts the filled 5f levels of plutonium too high and the empty ones too low, so the real gap may be much wider than r²SCAN's, as it was by 1.5 to 2 eV in our tests of three dioxides.", "With spin–orbit coupling a gap in r²SCAN+rVV10 is usually too narrow, so it needn't be nearer the real one than the gap without."], "caution": "Some of these results are doubtful; see the notes after them.", "structure": {"cell": {"a": 7.478, "c": 13.574}, "sites": [["Tl", "2b", 0, 0, 0], ["Ca", "2c", "1/3", "2/3", 0.25], ["Pu", "2d", "2/3", "1/3", 0.25], ["Br", "12i", 0.0006, 0.3693, 0.6295]], "relaxed_in": "r²SCAN+rVV10", "starting_structure": "a calculated one from the Alexandria database"}, "values": {"magnetic_order": "ferromagnetic", "kind_of_order_is_decided_in_this_method": false, "net_moment_μB_per_formula_unit": 5.0, "magnetisation_T": 0.18, "site_moments_μB": {"Pu": 4.8}, "with_spin_orbit": {"sizes_of_spin_moments_μB": {"Pu": 4.64}, "net_spin_moment_μB_per_formula_unit": 4.86}, "without_it_on_the_same_k_points": {"sizes_of_spin_moments_μB": {"Pu": 4.8}, "net_spin_moment_μB_per_formula_unit": 5.0}, "list_of_orders_from_another_structure_or_filling": [{"order": "spins opposed in 2/3 of the Pu–Pu pairs at 7.48 Å and none at 8.03 Å", "energy_meV_per_magnetic_atom": -0.1}, {"order": "parallel spins", "energy_meV_per_magnetic_atom": 0}, {"order": "spins opposed in none of the Pu–Pu pairs at 7.48 Å and all at 8.03 Å", "energy_meV_per_magnetic_atom": 0.1}, {"order": "spins opposed in 2/3 of the Pu–Pu pairs at 7.48 Å and all at 8.03 Å", "energy_meV_per_magnetic_atom": 1.2}]}, "ground_state": {"method": "r²SCAN+rVV10", "program": "dft", "energy_above_hull_meV_per_atom": 45}, "notes_on_the_results": {"notes": ["By their coarse meshes of k-points, the list's energies can be several meV off.", "The runs in the list of orders had another structure, spin state or filling of the orbitals than the ground state, so their energies don't measure the coupling of its spins.", "The magnetic order is undecided, since the lowest states are too close to rank with confidence. One of them has opposed spins and no net moment, and the values are for another.", "This is the lowest state found from 14 collinear starts. The list's distances and energies, per Pu, are from rougher runs with fewer k-points, on one structure close to the final one. With the two compared states relaxed and with the full k-points, the best other state (spins opposed in none of the pairs at 7.48 Å and all at 8.03 Å) lies 0.1 meV per Pu higher. The list leaves out further states, from +13.2 up.", "Parallel spins gain 278 meV per Pu on leaving the crystal's symmetry, under which the electrons share a degenerate level's orbitals equally. That comes from filling some of those orbitals rather than others, together with the distortion, and mostly from the filling if the atoms hardly move.", "Spin–orbit coupling, which the search of orders leaves out, splits an f shell's levels by itself, so the real crystal may gain nothing by distorting.", "A distortion to a lower symmetry strains the crystal by up to 0.3% and shifts atoms by up to 0.02 Å, which is averaged out in the structure that is given."]}}